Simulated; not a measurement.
{"formula": "Ca2SnGeN4", "space_group": "Pmn2_1", "property": "band gap under pressure", "method": {"name": "r²SCAN, from cells of slightly less and more volume with the shape and atoms relaxed, at 0 K", "program": "dft", "known_error": "In our tests of r²SCAN on nine mostly stiff crystals without moments, the gap's dE/d ln V was on average 1.0 eV from the measured one and its dE/dP 7 meV per GPa, though a soft crystal's error per GPa can be many times that."}, "notes": ["The slopes leave out spin–orbit coupling, which can change them.", "The remaining notes are on the crystal's structure and ground state.", "The gap in r²SCAN is typically 20 to 30% too narrow, by our tests."], "caution": "Some of these results are doubtful; see the notes after them.", "structure": {"cell": {"a": 6.753, "b": 6.608, "c": 5.441}, "sites": [["Ca", "4b", 0.2484, 0.1703, 0], ["Sn", "2a", 0, 0.3564, 0.4799], ["Ge", "2a", 0, 0.6546, 0.9745], ["N", "2a", 0, 0.3951, 0.1025], ["N", "2a", 0, 0.6341, 0.6358], ["N", "4b", 0.234, 0.8088, 0.053]], "relaxed_in": "r²SCAN", "starting_structure": "a calculated one from the Alexandria database"}, "values": {"gap_slope_with_pressure_meV_per_GPa": 32.3, "gap_slope_with_log_volume_eV": -3.61, "least_direct_gap_slope_with_log_volume_eV": -3.54, "hydrostatic_bulk_modulus_GPa": 112}, "ground_state": {"method": "r²SCAN", "program": "dft", "energy_above_hull_meV_per_atom": 96, "band_gap_eV": 1.29, "band_gap_with_spin_orbit_eV": 1.29, "magnetic_order": "none"}, "notes_on_the_results": {"notes": ["With 2% less and more volume (steps of 0.02 in ln V), and the shape and atoms relaxed, the pressure changes by +2.31 and −2.16 GPa, which is a bulk modulus of 112 GPa. Each 1% of volume changes a by 0.34%, b by 0.16% and c by 0.50%.", "The r²SCAN gap changes by +72 meV when squeezed and by −72 meV when stretched, so dE/d ln V is −3.61 eV and dE/dP is 32.3 meV per GPa.", "The least direct gap changes by +71 meV when squeezed and by −70 meV when stretched, so its dE/d ln V is −3.54 eV and its dE/dP is 31.7 meV per GPa.", "In this method a strain lowers the structure's energy, so it is mechanically unstable, and these results are for it with its symmetry kept."]}, "run_times": {"this_property": ["r²SCAN relaxation in a fixed cell, 8 runs (16 atoms, 160 k-points): from 14 s (2 steps) to 25 s (5 steps) on 16 vCPUs (AMD EPYC), summing to 2.6 min.", "r²SCAN single point with band energies, 3 runs (16 atoms, 48 k-points, bands at 49 k-points): 21 to 31 s each on 4 vCPUs (AMD EPYC), summing to 81 s.", "Together these used 47 vCPU-minutes."]}}